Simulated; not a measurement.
{"formula": "BeAl2SiN4", "space_group": "I-42m", "property": "point defect", "of": {"defect": "Ti on Al's site"}, "method": {"name": "HSE06 supercell at one k-point, with the atoms held where r²SCAN left them after a search in PBEsol, and corrected for its size", "program": "VASP 6.6.1, with our DFT code for the band gap and the permittivities, and pydefect 0.10.1 for the correction", "known_error": "Twelve levels of V to Ni in five semiconductors, none an oxide or halide, lay 0.2 eV too near the valence band on average and up to 0.75."}, "notes": ["Charges from +1 to −3 were calculated, in a supercell of 96 atoms whose images lie 9.9 Å apart. There, at one mean-value k-point, away from Γ, VASP relaxed 16 defect structures with PBEsol, and then, with r²SCAN, the best at each charge that the defect held. A relaxation stops, often at its first step in the second functional, once it is predicted to gain under 4 meV more in the first or 8 meV in the second, and that gain is counted. One that runs out of steps may have up to 50 meV left. The size correction (after Kumagai and Oba) uses a static permittivity of 8.1 to 8.8 by axis.", "Where Ti has a partly filled d or f shell, its levels are less sure, since its structures and spins come from semilocal functionals, and a hybrid too can misplace such a shell.", "Only the nearest neighbours are listed, so longer bonds may be left out.", "The remaining notes are on the crystal's structure and ground state.", "The gap in r²SCAN is typically 20 to 30% too narrow, by our tests."], "caution": "Some of these results are doubtful; see the notes after them.", "structure": {"cell": {"a": 4.22, "c": 8.446}, "sites": [["Be", "2a", 0, 0, 0], ["Al", "4d", 0, 0.5, 0.25], ["Si", "2b", 0, 0, 0.5], ["N", "8i", 0.2435, 0.2435, 0.3831]], "relaxed_in": "r²SCAN", "starting_structure": "a calculated one from the Alexandria database"}, "values": {"host_band_gap_eV": 4.69, "stable_charges": [1, 0], "further_charges_may_be_stable": true, "transition_levels": [{"charges": "+1/0", "above_valence_band_eV": 3.66, "below_conduction_band_eV": 1.02}]}, "ground_state": {"method": "r²SCAN", "program": "our DFT code", "energy_above_hull_meV_per_atom": 50, "magnetic_order": "none"}, "notes_on_the_results": {"notes": ["VASP then ran HSE06 on two of the defect's structures and on the perfect cell, with the atoms held. Those are the states that were stable in r²SCAN or might become so, with any other spin that lay lowest in PBEsol but that neither of the two could hold, and the hybrid hasn't tested any other charge. The valence-band top is the perfect cell's highest level, moved by r²SCAN's step from its k-point to the true top, and the gap of 4.7 eV is HSE06's by our DFT code.", "As the Fermi level rises through the gap, the defect's charge goes from +1 to 0. (+1/0) lies 3.66 eV above the valence-band top and 1.02 eV below the conduction-band bottom. No negative state was found to be stable in the gap (but no starting structure put a second electron into the first one's distortion).", "Counting from the valence-band top, the study from r²SCAN's energies, in the same gap, has (+1/0) at 3.16 eV. That study's energy at a charge of 0 isn't plain r²SCAN's, whose self-interaction tends to spread a carrier. The trapped electron's energy is taken from its orbital, as calculated in the same structure without that carrier. Not all of that study's levels are settled.", "At a charge of +1, it has 4 N at 1.90 Å, where Al had 4 N at 1.87 Å. At a charge of 0, with one unpaired electron and 93% of the atoms' spin on one Ti, it has 4 N at 1.97 Å, where Al had 4 N at 1.87 Å.", "With self-interaction taken out, the study in r²SCAN traps an electron 1.52 eV from the conduction-band bottom, at a charge of 0. Methods can differ by half an eV or more on such a carrier, even on one structure.", "HSE06 often makes so wide a gap too narrow, by a few tenths of an eV or, in the widest, by over 2 eV, so levels may lie further from one edge or both than is given, and one just inside the true gap may be missed."]}, "run_times": {"this_property": ["Our DFT code, r²SCAN single point (8 atoms, 128 k-points): 5 s on 4 vCPUs (Intel Xeon 6975P-C).", "Our DFT code, HSE06 single point with band energies (8 atoms, 75 k-points, bands at 1 k-point): 6 s on 16 vCPUs (Intel Xeon Platinum 8488C).", "Our DFT code, r²SCAN single point with band energies (8 atoms, 245 k-points, bands at 4 k-points): 7 s on 4 vCPUs (Intel Xeon Platinum 8259CL).", "Our DFT code, r²SCAN DFPT Γ-point phonons, permittivity and Born charges with their ground state (8 atoms, 128 k-points, further k-points of its own for the field's response): 20 s on 4 vCPUs (Intel Xeon Platinum 8124M).", "pydefect, finite-size charge corrections, 26 runs: 2 to 4 s each on 4 vCPUs, summing to 67 s.", "Its runs, timed or not, include those on the perfect crystal, and the semilocal search for the defect's structures."]}}